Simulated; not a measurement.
{"formula": "RbAg2TeCl8", "space_group": "P-1", "property": "effective masses", "method": {"name": "r²SCAN+rVV10 without spin–orbit coupling or phonons, as the bare bands' conductivity masses, averaged over each edge's carriers at 300 K", "program": "The DFT code and BoltzTraP2 26.3.1"}, "notes": ["A carrier's mass is the harmonic mean over directions.", "The distance to the next band is the least at one k-point, among the states within 0.1 eV of the edge.", "The moments are held in their order, which a real crystal may have lost at 300 K. Another order, even of nearly the same energy, can halve or double a heavy mass.", "Values are capped at 50 mₑ. A heavier mass is only rough, and the interpolation's noise can make it far too light.", "The remaining notes are on the crystal's structure and ground state.", "r²SCAN+rVV10 can choose the wrong magnetic order, or give one to a crystal that really has none."], "caution": "Some of these results are doubtful; see the notes after them.", "values": {"electron_mass_mₑ": 3.6, "electron_masses_by_direction_mₑ": {"at 12° from [1−1−1]": 1.4, "at 20° from [01−1]": 8.2, "at 17° from a": "over 50"}, "electron_density_of_states_mass_mₑ": 7.1, "effective_density_of_conduction_states_at_300_K_per_cm3": 4.8e+20, "distance_to_the_next_conduction_band_of_its_spin_eV": 2.05, "hole_mass_mₑ": 0.97, "hole_masses_by_direction_mₑ": {"at 5° from [1−1−1]": 0.35, "at 19° from [11−1]": 5.5, "at 23° from [1−11]": 15}, "hole_density_of_states_mass_mₑ": 5.2, "effective_density_of_valence_states_at_300_K_per_cm3": 3e+20, "distance_to_the_next_valence_band_of_its_spin_eV": 0.02}, "structure": {"cell": {"a": 6.374, "b": 6.469, "c": 8.701, "alpha": 66.41, "beta": 79.39, "gamma": 80.83}, "sites": [["Rb", "1a", 0, 0, 0], ["Ag", "2i", 0.4169, 0.463, 0.2235], ["Te", "1b", 0, 0, 0.5], ["Cl", "2i", 0.0804, 0.6666, 0.7714], ["Cl", "2i", 0.2426, 0.7761, 0.34], ["Cl", "2i", 0.3041, 0.1966, 0.5211], ["Cl", "2i", 0.5156, 0.7768, 0.9559]], "relaxed_in": "r²SCAN+rVV10", "starting_structure": "a calculated one from the Alexandria database"}, "ground_state": {"method": "r²SCAN+rVV10", "program": "dft", "energy_above_hull_meV_per_atom": 80, "magnetic_order": "antiferromagnetic"}, "notes_on_the_results": {"notes": ["Electrons: 1.45 mₑ at 12° from [1−1−1], 8.16 at 20° from [01−1] and 57 at 17° from a, with a harmonic mean of 3.62. Their density-of-states mass, with all bands and valleys, is 7.13 mₑ. At the edge's own wavevector, the next band of its spin lies 2.35 eV higher. Among the states within 0.1 eV of the edge, that vertical distance falls to about 2.05 eV.", "The magnetic cell is twice as large as the crystal's primitive cell. That folds the bands, so the next band can be the same one, brought from another wavevector.", "The remaining notes are on the crystal's structure and ground state.", "The crystal's relaxation moved far from the starting structure.", "In r²SCAN+rVV10, a gap as narrow as this crystal's is often half the real one, or less."], "on_the_method": {"known_error": "We have no test on magnets or on bands as narrow as its electrons', whose masses depend strongly on the functional, and whose real carriers often hop as small polarons."}}, "run_times": {"this_property": ["r²SCAN+rVV10 single point with band energies, 6 runs (24 atoms, 160 k-points, spin-polarised): from 64 s (bands at 278 k-points) to 3.8 min (bands at 320 k-points) on 16 vCPUs, summing to 14 min.", "BoltzTraP2, band interpolation and Boltzmann transport (24 atoms, 8 bands, 586 irreducible k-points): 6 s on 4 vCPUs (Intel Xeon).", "Together these used 3.6 vCPU-hours."]}}